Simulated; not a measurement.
{"formula": "Ag3Au3Ga2", "space_group": "Cmcm", "property": "Mössbauer parameters", "of": {"nucleus": "197Au"}, "method": {"name": "r²SCAN", "program": "dft", "known_error": "Those of linear gold(I) were 11 to 38% too small, and those of square-planar gold(III) up to 1.9 mm/s off, most of all where the measured one is near zero."}, "notes": ["Spin–orbit coupling is left out, which can move the gradients at and beside Au. In our tests it moved some heavy elements' by next to nothing, and Bi's in Bi₂Se₃ by over half.", "The line was fitted to shifts from −1.47 to +2.45 mm/s, so one outside that range may be further off."], "caution": "Some of these results are doubtful; see the notes after them.", "structure": {"cell": {"a": 4.347, "b": 9.656, "c": 13.584}, "sites": [["Ag", "4c", 0, 0.2183, 0.25], ["Ag", "8f", 0, 0.4358, 0.1011], ["Au", "4c", 0, 0.9257, 0.25], ["Au", "8f", 0, 0.1186, 0.0583], ["Ga", "8f", 0, 0.2583, 0.6121]], "relaxed_in": "r²SCAN", "starting_structure": "a calculated one from the Alexandria database"}, "values": {"sites": {"Au1": {"isomer_shift_mm_per_s": null, "quadrupole_splitting_mm_per_s": -0.58, "Vzz_1e21_V_per_m2": -5.49, "asymmetry": 0.06, "Vzz_axis": "along b (towards a neighbouring Ag)"}, "Au2": {"isomer_shift_mm_per_s": null, "quadrupole_splitting_mm_per_s": -1.07, "Vzz_1e21_V_per_m2": -9.54, "asymmetry": 0.61, "Vzz_axis": "at 59° to its shortest bond (to Ga)"}}}, "ground_state": {"method": "r²SCAN", "program": "dft", "energy_above_hull_meV_per_atom": 60, "magnetic_order": "none"}, "notes_on_the_results": {"notes": ["The parameters are for atoms at rest. Velocities are for the γ ray of 77.3 keV. The splitting has the sign of eQVzz, for the ground level's tabulated quadrupole moment Q of +547 mb (Stone, IAEA, INDC(NDS)-0833, 2021). A site's number counts its element's sites in the structure's order.", "At Au1 the isomer shift comes out as +2.31 mm/s.", "At Au1, a coarser mesh of k-points changes the quadrupole splitting by 0.07 mm/s.", "At Au2 the isomer shift comes out as +2.46 mm/s.", "At Au2, a coarser mesh of k-points changes the quadrupole splitting by 0.10 mm/s.", "By Löwdin's projections in the DFT code, Au1's d orbitals hold 9.71 electrons, and dxy + dx²−y² − (dxz + dyz)/2 − dz² is +0.03, with z along the axis of Vzz; Au2's d orbitals hold 9.66 electrons, and dxy + dx²−y² − (dxz + dyz)/2 − dz² is −0.01, with z along the axis of Vzz. These counts move charge from anions to cations, so they compare only between sites with like neighbours, and to about 0.03 electron. A positive imbalance makes Vzz more positive, but uneven p orbitals, which aren't counted, often outweigh it.", "The isomer shift is against a source in Pt, from the density at the nucleus by a straight line that is fitted to the measured shifts of 12 sites. It misses those by nearly a fifth of their range, so the shift isn't given as a value."]}, "run_times": {"this_property": ["r²SCAN single point with electric field gradients (16 atoms, 768 k-points): 49 s on 16 vCPUs (Intel Xeon).", "r²SCAN single point with electric field gradients on a coarser k-mesh as a check (16 atoms, 324 k-points): 2.0 min on 4 vCPUs (Intel Xeon).", "r²SCAN single point (16 atoms, 324 k-points): 36 s on 16 vCPUs (Intel Xeon).", "Together these used 31 vCPU-minutes."]}}